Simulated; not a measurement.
{"formula": "Ni2V3W(PO4)6", "space_group": "P1", "property": "electric field gradients and quadrupole couplings", "method": {"name": "r²SCAN+U (U = 2.4 eV on Ni, 1 eV on V and 3 eV on W)", "program": "our DFT code", "known_error": "In our tests on 74 crystals, none a known magnet or with a U, 83 quadrupole couplings lay typically 10% from the measured ones, but small ones can be far off, and in four salts with nearly degenerate d orbitals Fe's Mössbauer splittings were mostly 1.6 to 3 times too large."}, "notes": ["The gradients are for atoms at rest. Vzz is the tensor's principal value of largest size. A coupling is the size of eQVzz/h, for the isotope's tabulated quadrupole moment Q (Stone, IAEA, INDC(NDS)-0833, 2021). A site's number counts its element's sites in the structure's order.", "Spin–orbit coupling is left out, which can move the gradients at and beside W. In our tests it moved some heavy elements' by next to nothing, and Bi's in Bi₂Se₃ by over half.", "We haven't compared a gradient at W with measurement, so the known error doesn't cover it.", "The gradients are those of the magnetic state, whose order, uneven filling of the orbitals or slight distortion can give a site a gradient or an asymmetry that the structure's symmetry forbids. Where it makes a site's atoms differ, the largest is given. An NQR line leaves out the hyperfine field of that order, which would split it.", "The remaining notes are on the crystal's structure and ground state.", "The gap in r²SCAN+U may be too narrow, but a U on Mo or W can also open a gap in a crystal that is really a metal.", "The magnetic orders were compared without spin–orbit coupling, which is strong on W, and can change which is lowest.", "r²SCAN+U can choose the wrong magnetic order, or give one to a crystal that really has none.", "With a U, an order of the d orbitals can distort a crystal far more than it really does."], "caution": "Some of these results are doubtful; see the notes after them.", "values": {"sites": {"Ni1": {"Vzz_1e21_V_per_m2": -1.23, "asymmetry": 0.44, "isotope": "61Ni", "quadrupole_coupling_size_MHz": 4.8, "highest_NQR_line_MHz": 2.48}, "Ni2": {"Vzz_1e21_V_per_m2": 1.09, "asymmetry": 0.99, "isotope": "61Ni", "quadrupole_coupling_size_MHz": 4.26, "highest_NQR_line_MHz": 2.45}, "V1": {"Vzz_1e21_V_per_m2": -7.02, "asymmetry": 0.89, "Vzz_axis": "at 80° to its shortest bond (to O)", "isotope": "51V", "quadrupole_coupling_size_MHz": 8.83, "highest_NQR_line_MHz": 1.73}, "V2": {"Vzz_1e21_V_per_m2": 7.11, "asymmetry": 0.95, "Vzz_axis": "at 50° to its shortest bond (to O)", "isotope": "51V", "quadrupole_coupling_size_MHz": 8.94, "highest_NQR_line_MHz": 1.73}, "V3": {"Vzz_1e21_V_per_m2": -7.05, "asymmetry": 0.98, "isotope": "51V", "quadrupole_coupling_size_MHz": 8.86, "highest_NQR_line_MHz": 1.7}, "W": {"Vzz_1e21_V_per_m2": -35.0, "asymmetry": 0.02}, "P1": {"Vzz_1e21_V_per_m2": 3.84, "asymmetry": 0.65}, "P2": {"Vzz_1e21_V_per_m2": 3.3, "asymmetry": 0.32}, "P3": {"Vzz_1e21_V_per_m2": 3.38, "asymmetry": 0.67}, "P4": {"Vzz_1e21_V_per_m2": 3.49, "asymmetry": 0.14}, "P5": {"Vzz_1e21_V_per_m2": 3.58, "asymmetry": 0.61}, "P6": {"Vzz_1e21_V_per_m2": 3.37, "asymmetry": 0.6}, "O1": {"Vzz_1e21_V_per_m2": 9.94, "asymmetry": 0.22, "isotope": "17O", "quadrupole_coupling_size_MHz": 6.15, "highest_NQR_line_MHz": 1.83}, "O2": {"Vzz_1e21_V_per_m2": 9.68, "asymmetry": 0.66, "isotope": "17O", "quadrupole_coupling_size_MHz": 5.99, "highest_NQR_line_MHz": 1.68}, "O3": {"Vzz_1e21_V_per_m2": 9.78, "asymmetry": 0.57, "isotope": "17O", "quadrupole_coupling_size_MHz": 6.05, "highest_NQR_line_MHz": 1.72}, "O4": {"Vzz_1e21_V_per_m2": 9.4, "asymmetry": 0.11, "isotope": "17O", "quadrupole_coupling_size_MHz": 5.82, "highest_NQR_line_MHz": 1.74}, "O5": {"Vzz_1e21_V_per_m2": 9.93, "asymmetry": 0.07, "isotope": "17O", "quadrupole_coupling_size_MHz": 6.15, "highest_NQR_line_MHz": 1.84}, "O6": {"Vzz_1e21_V_per_m2": 10.3, "asymmetry": 0.71, "isotope": "17O", "quadrupole_coupling_size_MHz": 6.37, "highest_NQR_line_MHz": 1.77}, "O7": {"Vzz_1e21_V_per_m2": 9.96, "asymmetry": 0.69, "isotope": "17O", "quadrupole_coupling_size_MHz": 6.17, "highest_NQR_line_MHz": 1.72}, "O8": {"Vzz_1e21_V_per_m2": 9.68, "asymmetry": 0.19, "isotope": "17O", "quadrupole_coupling_size_MHz": 5.99, "highest_NQR_line_MHz": 1.78}, "O9": {"Vzz_1e21_V_per_m2": 9.84, "asymmetry": 0.17, "isotope": "17O", "quadrupole_coupling_size_MHz": 6.09, "highest_NQR_line_MHz": 1.82}, "O10": {"Vzz_1e21_V_per_m2": 9.39, "asymmetry": 0.67, "isotope": "17O", "quadrupole_coupling_size_MHz": 5.81, "highest_NQR_line_MHz": 1.62}, "O11": {"Vzz_1e21_V_per_m2": 10.0, "asymmetry": 0.64, "isotope": "17O", "quadrupole_coupling_size_MHz": 6.2, "highest_NQR_line_MHz": 1.74}, "O12": {"Vzz_1e21_V_per_m2": 10.6, "asymmetry": 0.3, "isotope": "17O", "quadrupole_coupling_size_MHz": 6.58, "highest_NQR_line_MHz": 1.94}, "O13": {"Vzz_1e21_V_per_m2": 9.7, "asymmetry": 0.16, "isotope": "17O", "quadrupole_coupling_size_MHz": 6.01, "highest_NQR_line_MHz": 1.79}, "O14": {"Vzz_1e21_V_per_m2": 9.26, "asymmetry": 0.74, "isotope": "17O", "quadrupole_coupling_size_MHz": 5.73, "highest_NQR_line_MHz": 1.58}, "O15": {"Vzz_1e21_V_per_m2": 10.0, "asymmetry": 0.66, "isotope": "17O", "quadrupole_coupling_size_MHz": 6.21, "highest_NQR_line_MHz": 1.74}, "O16": {"Vzz_1e21_V_per_m2": 9.7, "asymmetry": 0.07, "isotope": "17O", "quadrupole_coupling_size_MHz": 6.01, "highest_NQR_line_MHz": 1.8}, "O17": {"Vzz_1e21_V_per_m2": 10.5, "asymmetry": 0.3, "isotope": "17O", "quadrupole_coupling_size_MHz": 6.53, "highest_NQR_line_MHz": 1.93}, "O18": {"Vzz_1e21_V_per_m2": 9.97, "asymmetry": 0.63, "isotope": "17O", "quadrupole_coupling_size_MHz": 6.17, "highest_NQR_line_MHz": 1.74}, "O19": {"Vzz_1e21_V_per_m2": 9.32, "asymmetry": 0.74, "isotope": "17O", "quadrupole_coupling_size_MHz": 5.77, "highest_NQR_line_MHz": 1.59}, "O20": {"Vzz_1e21_V_per_m2": 9.9, "asymmetry": 0.12, "isotope": "17O", "quadrupole_coupling_size_MHz": 6.13, "highest_NQR_line_MHz": 1.83}, "O21": {"Vzz_1e21_V_per_m2": 10.4, "asymmetry": 0.31, "isotope": "17O", "quadrupole_coupling_size_MHz": 6.43, "highest_NQR_line_MHz": 1.89}, "O22": {"Vzz_1e21_V_per_m2": 9.77, "asymmetry": 0.65, "isotope": "17O", "quadrupole_coupling_size_MHz": 6.04, "highest_NQR_line_MHz": 1.69}, "O23": {"Vzz_1e21_V_per_m2": 9.69, "asymmetry": 0.54, "isotope": "17O", "quadrupole_coupling_size_MHz": 6.0, "highest_NQR_line_MHz": 1.71}, "O24": {"Vzz_1e21_V_per_m2": 10.1, "asymmetry": 0.15, "isotope": "17O", "quadrupole_coupling_size_MHz": 6.22, "highest_NQR_line_MHz": 1.86}}}, "structure": {"cell": {"a": 8.39, "b": 8.449, "c": 8.468, "alpha": 60.9, "beta": 61.32, "gamma": 61.31}, "sites": [["Ni", "1a", 0, 0, 0], ["Ni", "1a", 0.4996, 0.4997, 0.496], ["V", "1a", 0.1444, 0.1406, 0.1404], ["V", "1a", 0.3575, 0.3603, 0.3605], ["V", "1a", 0.8582, 0.8624, 0.8593], ["W", "1a", 0.6446, 0.6441, 0.6432], ["P", "1a", 0.0514, 0.7552, 0.4542], ["P", "1a", 0.2468, 0.5449, 0.9619], ["P", "1a", 0.4538, 0.0492, 0.7524], ["P", "1a", 0.5463, 0.9628, 0.2471], ["P", "1a", 0.7545, 0.4547, 0.0491], ["P", "1a", 0.961, 0.2482, 0.5439], ["O", "1a", 0.0001, 0.8241, 0.6096], ["O", "1a", 0.0567, 0.9101, 0.2564], ["O", "1a", 0.0918, 0.7436, 0.9417], ["O", "1a", 0.111, 0.324, 0.506], ["O", "1a", 0.1888, 0.3869, 0.9909], ["O", "1a", 0.2463, 0.5954, 0.4414], ["O", "1a", 0.257, 0.0546, 0.9059], ["O", "1a", 0.3203, 0.5043, 0.1131], ["O", "1a", 0.3893, 0.9928, 0.1854], ["O", "1a", 0.4111, 0.5658, 0.7594], ["O", "1a", 0.4439, 0.244, 0.5909], ["O", "1a", 0.5008, 0.889, 0.6785], ["O", "1a", 0.5038, 0.1119, 0.3217], ["O", "1a", 0.5641, 0.7585, 0.4119], ["O", "1a", 0.5933, 0.4427, 0.2428], ["O", "1a", 0.6103, 0.0009, 0.8232], ["O", "1a", 0.6794, 0.5001, 0.8889], ["O", "1a", 0.7457, 0.9419, 0.094], ["O", "1a", 0.757, 0.4121, 0.5655], ["O", "1a", 0.8228, 0.6125, 0.9992], ["O", "1a", 0.8899, 0.6803, 0.4984], ["O", "1a", 0.9097, 0.2583, 0.0548], ["O", "1a", 0.9416, 0.0928, 0.7435], ["O", "1a", 0.992, 0.1922, 0.3863]], "relaxed_in": "r²SCAN+U (U = 2.4 eV on Ni, 1 eV on V and 3 eV on W)", "starting_structure": "a calculated one from the Materials Project"}, "ground_state": {"method": "r²SCAN+U", "program": "our DFT code", "energy_above_hull_meV_per_atom": 36, "magnetic_order": "ferrimagnetic", "kind_of_order_is_decided_in_this_method": false}, "notes_on_the_results": {"notes": ["By Löwdin's projections, V1's d orbitals hold 3.16 electrons, and dxy + dx²−y² − (dxz + dyz)/2 − dz² is −0.53, with z along the axis of Vzz; V2's d orbitals hold 3.17 electrons, and dxy + dx²−y² − (dxz + dyz)/2 − dz² is +0.48, with z along the axis of Vzz; V3's d orbitals hold 3.17 electrons, and dxy + dx²−y² − (dxz + dyz)/2 − dz² is −0.52, with z along the axis of Vzz. These counts move charge from anions to cations, so they compare only between sites with like neighbours, and to about 0.03 electron. A positive imbalance makes Vzz more positive, but uneven p orbitals, which aren't counted, often outweigh it.", "The gradient at Ni1 and Ni2 is less sure than the known error says. In our repeats of gradients over 0.3 × 10²¹ V/m² that passed our other checks, our DFT code's and VASP's sizes differed by over a quarter at 17 of 48 sites of Ni and 12 of 44 of Ir, against 4% of all others.", "Where the asymmetry is near 1, Vzz's sign and axis say little.", "The remaining notes are on the crystal's structure and ground state.", "The crystal's structure is within 0.1 Å of space group R3.", "The crystal's relaxation began in space group R3 with 36 atoms in the primitive cell, and didn't keep that symmetry.", "The magnetic order is undecided, since the lowest states are too close to rank with confidence.", "The electrons with a U may settle in several states, and this is the lowest that a search found in this cell.", "The ground state's band edges weren't searched for again with spin–orbit coupling, so its gap with that may be too wide."]}, "run_times": {"this_property": ["Our DFT code, r²SCAN+U single point with electric field gradients (36 atoms, 120 k-points, spin-polarised): 3.8 min on 16 vCPUs (AMD EPYC).", "Our DFT code, r²SCAN+U single point (36 atoms, 120 k-points, spin-polarised): 4.4 min on 16 vCPUs (AMD EPYC).", "Together these used 2.2 vCPU-hours."]}}